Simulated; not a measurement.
{"formula": "CsTlTcF6", "space_group": "P4_2nm", "property": "magnetic ordering temperature, exchange couplings and magnons", "method": {"name": "r²SCAN fit to collinear orders' energies, with a classical Monte Carlo", "program": "The DFT code and UppASD 6.0.2", "known_error": "On insulators in our tests, it came within a quarter of the measured ordering temperature for 8 of 17, and was mostly too high."}, "notes": ["These values belong to the calculated collinear order, which may well not be the real one, and another order would have others.", "The couplings are from the energies of collinear orders, with the relaxed crystal held. 12 runs were made, in cells of up to 36 atoms. The k-meshes have 12 to 32 points.", "The model leaves out anisotropy, which can hold a collinear order against a small gain.", "The Curie–Weiss temperature is much rougher than an ordering temperature, and can have the wrong sign where couplings compete.", "A coupling's neighbours are the number of such pairs that an atom of its first site has, on average.", "With the same couplings, quantum spins S would have mean-field and Curie–Weiss temperatures (S + 1)/S times as large as these classical ones.", "The values leave out spin–orbit coupling.", "The remaining notes are on the crystal's structure and ground state.", "r²SCAN can choose the wrong magnetic order, or give one to a crystal that really has none."], "caution": "Some of these results are doubtful; see the notes after them.", "values": {"curie_temperature_K": null, "mean_field_temperature_K": null, "curie_weiss_temperature_K": 0.026, "model_keeps_the_order": false, "magnon_bandwidth_meV": null, "mean_spins_with_what_they_induce_μB": {"Tc": 3.0}, "chief_couplings": [{"pair": "Tc–Tc", "distance_Å": 5.76, "neighbours": 4, "J_meV": -0.02}, {"pair": "Tc–Tc", "distance_Å": 7.26, "neighbours": 4, "J_meV": 0.02}, {"pair": "Tc–Tc", "distance_Å": 7.26, "neighbours": 4, "J_meV": -0.01}, {"pair": "Tc–Tc", "distance_Å": 8.15, "neighbours": 2, "J_meV": 0.03}]}, "structure": {"cell": {"a": 5.761, "c": 12.02}, "sites": [["Cs", "2a", 0, 0, 0], ["Tl", "2a", 0, 0, 0.3252], ["Tc", "2a", 0, 0, 0.667], ["F", "4c", 0.1602, 0.1602, 0.5477], ["F", "4c", 0.1699, 0.1699, 0.7818], ["F", "4c", 0.2611, 0.2611, 0.1713]], "relaxed_in": "r²SCAN", "starting_structure": "a calculated one from the Alexandria database"}, "ground_state": {"method": "r²SCAN", "program": "dft", "energy_above_hull_meV_per_atom": 59, "magnetic_order": "ferromagnetic", "kind_of_order_is_decided_in_this_method": false}, "notes_on_the_results": {"notes": ["Some of its fitted couplings may be false, so none of these values can be relied on.", "They are fitted to E = −Σ J e·e over pairs of unit vectors, so a positive J favours parallel spins. There are 4 couplings, out to 8.1 Å, which take in those of longer bonds. The fit has no separate term for one bond within that reach, at 8.15 Å, so its coupling is either missing or taken in by others. The fit misses the energies by 0.00 meV per spin, where those energies span 0.16 meV per spin. One of the orders lies 0.12 meV per spin below the calculated order.", "All of one atom's couplings add up to: Tc +0.01 meV.", "Cooled in UppASD, the model ends in another collinear order, 0.13 meV per spin below this order. That gain is 97.4% of the cooled state's energy. In that state the Tc–Tc pairs at 5.76 Å that are parallel in this order have a mean cosine of −1.00, and the Tc–Tc pairs at 7.26 Å that are parallel in this order have a mean cosine of 0.00.", "In a classical Monte Carlo (UppASD) the cooled state orders at 0.81 K, against 0.99 K in mean field. Since that state isn't the collinear order that was calculated, neither of its temperatures is given as a value.", "The fit has strong couplings of opposite signs at about 7.3 Å. They may stand in for a longer bond that it lacks, in which case its ordering temperature and magnons may be far off.", "The remaining notes are on the crystal's structure and ground state.", "The magnetic order is undecided, since the lowest states are too close to rank with confidence.", "The gap depends on the order: in r²SCAN and on the same k-points, another state, with opposed spins and no net moment, has a gap that is 0.05 eV wider.", "Without a U, the gap in r²SCAN of a compound with moments on an open d shell can be several times too narrow."]}, "run_times": {"this_property": ["r²SCAN single point, 6 runs (spin-polarised): from 27 s (18 atoms, 32 k-points) to 56 s (36 atoms, 16 k-points) on 4 vCPUs (Intel Xeon), summing to 4.2 min.", "r²SCAN single point, 6 runs (36 atoms, spin-polarised): from 9 s (18 k-points) to 21 s (12 k-points) on 16 vCPUs, summing to 91 s.", "UppASD, classical Heisenberg Monte Carlo temperature scan with the model's ground state (2 spins and 14 couplings per cell, supercells of some thousands of spins): 25 s on 16 vCPUs (AMD EPYC).", "Together these used 48 vCPU-minutes."]}}